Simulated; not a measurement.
{"fragment": "cyclo[CCCHCHCCCHCH]", "formula": "C8H4", "face": "IrAl(110)", "about": "Part of a network of reactions for the thermal atomic layer deposition of IrAl on itself. The slab was cut from the crystal at rev-vdW-DF2's lattice (a = 3.006 Å), and is 6.5 Å thick, with its lowest 50% of atoms held and Al and Ir outermost. In rev-vdW-DF2 it had the lowest surface energy, by only 1 to 3%, of 8 endings of 5 low-index faces that aren't polar, each in its smallest cell, at chemical potentials midway between those of the film's equilibria with its two neighbouring solids. In rev-vdW-DF2's tests of this slab with Cl, CO and an adatom, a finer k-mesh than the energies' moved an energy of adsorption by up to 0.04 eV (2.2%), a wider cell (where the site was the same) by 0.02 eV (1.0%), and more held layers by 0.08 eV (4.1%), where the percentages are of those energies' mean size.", "method": "Plane-wave PAW DFT. rev-vdW-DF2 made the structures and vibrations, from starts that learned potentials proposed, and r²SCAN+rVV10, optB88-vdW and RPBE are single points on those structures. optB88-vdW is close kin to rev-vdW-DF2, so their agreement shows little, and RPBE has no dispersion, so it binds large fragments too weakly. A star marks what is adsorbed. Each fragment is alone in its cell on a clean face, where a film that grows is crowded and rough. Energies are electronic, with no zero-point energy unless they say so. The slab is Al32Ir32, with its lowest 32 atoms held, in a cell of 1.02 nm² by 22.5 Å, with a dipole correction. Its k-mesh is 2×2 shifted for structures and 3×3 for energies, which are extrapolated from a Gaussian smearing of 0.2 eV. Each energy had a search for lower electronic states. rev-vdW-DF2's also tested for a magnet, and the other methods have spin only where it found one. Free molecules and solids were relaxed in rev-vdW-DF2 too, in cells and meshes of their own, and each method has one cutoff for them and the slab. Atoms count as bonded within 1.22 times the sum of their covalent radii plus 0.1 Å, and hollows of different stacking aren't told apart. Wavenumbers are with the slab held still, so by the reduced mass the stretch of a bond to one of its atoms is too low, by up to about half where that atom is much the lighter.", "search": "The learned potential PET-MAD relaxed 112 starts, which were made by docking it at random sites. It then tried 96 changes to the lowest. Another learned potential relaxed 144 more starts. DFT relaxed 4 of the proposed structures.", "known_errors": ["Against 9 binding energies of H, O and small molecules on Ru, Rh and Ir, derived from measurements, the mean absolute error was 0.33 eV (29% of the mean size) in rev-vdW-DF2, 0.49 (43%) in r²SCAN+rVV10, 0.33 (29%) in optB88-vdW and 0.29 (25%) in RPBE. In rev-vdW-DF2, all of them were too strong. RPBE's error is mostly that of NH₃ and two alkanes, which it binds too weakly or not at all. In rev-vdW-DF2, 7 differences between them of over 0.2 eV (0.61 on average) were 25% off, and 100% had the right sign. So rev-vdW-DF2 missed our pass mark (0.2 eV and 25%, with differences under 50% off and 85% right in sign). Trends between faces are barely tested. No measured case had a halogen, a precursor or a large ligand, or was on Mo or a compound.", "A random 75 early fragments were searched again, about three times as hard and from another seed. In rev-vdW-DF2 that found a state over 0.1 eV lower (3% of a mean formation energy) in 6 of them, by at most 0.8 eV. The larger ones among them had had about 50 to 65 starts on PET-MAD, where later ones have 112."], "first_starts_that_became_something_else_on_PET-MAD": {"cyclo[CCCCHCCCHCH]* + H*": 3, "[C]1[CH][CH][C]2[C][CH][CH][C]12*": 3, "[C]1[C][CH]2[CH][C]2[C][CH][CH]1*": 1, "[C]1[C][CH][CH]2[C][C]2[CH][CH]1*": 1}, "formation_energy_eV": {"reaction": "8 CH4(g) → cyclo[CCCHCHCCCHCH]* + 14 H2(g)", "rev-vdW-DF2": 9.98, "r²SCAN+rVV10": 10.98, "optB88-vdW": 10.22, "RPBE": 12.58, "range": "2.60 eV, 24% of their mean size (1.00 eV without RPBE)", "signs": "agree"}, "in_rev-vdW-DF2": {"bonded": "C to 2 Al and 1 Ir (×4); C to 1 Ir (×2)", "bonds_to_the_slab_Å": {"C1–Ir(s)": [2.08], "C1–Al(s)": [2.26, 2.34], "C2–Ir(s)": [2.13], "C2–Al(s)": [2.27, 2.45], "C7–Ir(s)": [2.13], "C7–Al(s)": [2.27, 2.45], "C8–Ir(s)": [2.08], "C8–Al(s)": [2.26, 2.34], "C9–Ir(s)": [2.25], "C11–Ir(s)": [2.25]}, "own_bonds_Å": {"C1–C2": 1.39, "C2–C3": 1.48, "C3–C5": 1.35, "C5–C7": 1.48, "C7–C8": 1.39, "C8–C9": 1.44, "C1–C11": 1.44, "C9–C11": 1.5}, "bader_charge_e": -1.79, "bader_charges_e": {"C1": -0.57, "C2": -0.38, "C3": -0.02, "C5": -0.02, "C7": -0.38, "C8": -0.57, "C9": -0.05, "C11": -0.05}, "work_function_eV": {"clean": 5.22, "with_it": 4.26}, "d_band_centre_of_the_bonded_atoms_when_clean_eV": -1.69, "largest_move_of_a_slab_atom_Å": 0.32, "wavenumbers_cm-1": "164 191 223 265 306 323 359 378 444 471 501 517 598 643 686 722 778 810 845 845 882 903 962 1045 1049 1119 1206 1274 1303 1464 1467 1510 3062 3066 3073 3085", "poses_and_their_eV_above_it_on_the_structures_mesh": [["C to 2 Al and 1 Ir (×4); C to 1 Ir (×2)", 0.0], ["C to 1 Al and 1 Ir (×4)", 0.06], ["C to 2 Al and 1 Ir (×4)", 0.17], ["C to 2 Al and 1 Ir (×4); C to 1 Ir (×4)", 0.31]], "structure_Å": "C1 0.00 0.00 1.33; C2 -1.15 0.77 1.42; C3 -2.02 0.56 2.60; H4 -2.09 1.34 3.37; C5 -2.80 -0.54 2.60; H6 -3.56 -0.73 3.37; C7 -2.70 -1.43 1.42; C8 -1.60 -2.26 1.33; C9 -0.30 -2.39 1.95; H10 -0.11 -3.16 2.71; C11 0.56 -1.17 1.95; H12 1.35 -1.10 2.71; Al(s) 0.51 1.83 -0.04; Al(s) -1.40 -0.70 -0.30; Ir(s) 1.26 -0.76 -0.15; Ir(s) -2.16 1.76 -0.18; Al(s) -3.15 -3.34 -0.04; Ir(s) -3.97 -0.81 -0.18; Ir(s) -0.46 -3.19 -0.15"}, "run_times": ["a search for a fragment's poses with the learned potential PET-MAD (76 atoms): 480 s on 16 vCPUs (AMD EPYC).", "relaxations with a learned potential, and not DFT (76 atoms): 17 s on one shared H100.", "rev-vdW-DF2 relaxation of a slab, 5 runs (64 to 76 atoms): 18 to 96 s each on 16 vCPUs (AMD EPYC, Intel Xeon).", "rev-vdW-DF2 single point on a slab, with a search for lower electronic states, 4 runs (64 to 76 atoms): 18 to 173 s each on 16 vCPUs (AMD EPYC).", "r²SCAN+rVV10 single point on a slab, with a search for lower electronic states, 2 runs (64 to 76 atoms): 67 to 88 s each on 16 vCPUs (AMD EPYC).", "optB88-vdW single point on a slab, with a search for lower electronic states, 2 runs (64 to 76 atoms): 24 to 32 s each on 16 vCPUs (AMD EPYC).", "RPBE single point on a slab, with a search for lower electronic states, 2 runs (64 to 76 atoms): 18 to 58 s each on 16 vCPUs (AMD EPYC, Intel Xeon).", "rev-vdW-DF2 force constants of an adsorbate by finite differences in the DFT code, 2 runs (76 atoms): 322 to 350 s each on 16 vCPUs (AMD EPYC)."]}